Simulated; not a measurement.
{"formula": "K6Na14MgTl18", "space_group": "Pm-3", "property": "elastic stiffness", "method": {"name": "r²SCAN, from the stresses under strains of about 1% with the atoms relaxed, at 0 K", "program": "dft", "known_error": "In our tests of r²SCAN on semiconductors and insulators without moments, the bulk modulus was typically 6% from the measured one (167 crystals), and the shear modulus 4%, mostly too high (57). The strained cells have tetrahedra with Blöchl's correction."}, "notes": ["The constants are the independent ones, in Voigt's notation.", "The first three moduli are a polycrystal's, as Hill's means of Reuss's and Voigt's bounds, and they give the sound speeds and the Debye temperature. The hydrostatic bulk modulus is a single crystal's, in the limit of zero pressure. The minimum conductivity is Cahill's estimate of what vibrations alone would carry in the same solid fully disordered, at high temperature, and isn't the crystal's.", "An elastically stable crystal can still have unstable vibrations.", "The values leave out spin–orbit coupling.", "The remaining notes are on the crystal's structure and ground state.", "With spin–orbit coupling a gap in r²SCAN is usually too narrow, so it needn't be nearer the real one than the gap without."], "caution": "The crystal's structure or ground state is in some doubt; see the notes after the results.", "structure": {"cell": {"a": 10.607}, "sites": [["K", "6f", 0.1878, 0, 0.5], ["Na", "6g", 0.3316, 0.5, 0], ["Na", "8i", 0.2812, 0.2812, 0.2812], ["Mg", "1a", 0, 0, 0], ["Tl", "6h", 0.2796, 0.5, 0.5], ["Tl", "12j", 0, 0.1547, 0.2535]], "relaxed_in": "r²SCAN", "starting_structure": "a calculated one from the Materials Project"}, "values": {"bulk_modulus_GPa": 19.0, "shear_modulus_GPa": 14.3, "young_modulus_GPa": 34.2, "poisson_ratio": 0.2, "elastically_stable": true, "elastic_constants_GPa": {"C11": 37.1, "C12": 9.9, "C44": 14.7}, "density_g_per_cm3": 5.93, "hydrostatic_bulk_modulus_GPa": 19.0, "bulk_modulus_bounds_GPa": [19.0, 19.0], "shear_modulus_bounds_GPa": [14.2, 14.3], "universal_anisotropy_index": 0.01, "bulk_over_shear_modulus": 1.33, "young_moduli_along_x_y_z_GPa": [32.9, 32.9, 32.9], "linear_compressibilities_along_x_y_z_per_TPa": [17.6, 17.6, 17.6], "longitudinal_sound_speed_km_per_s": 2.53, "transverse_sound_speed_km_per_s": 1.55, "mean_sound_speed_km_per_s": 1.71, "debye_temperature_K": 163, "minimum_lattice_thermal_conductivity_W_per_m_K": 0.32}, "ground_state": {"method": "r²SCAN", "program": "dft", "energy_above_hull_meV_per_atom": 0, "magnetic_order": "none"}, "notes_on_the_results": {"notes": ["The remaining notes are on the crystal's structure and ground state.", "In r²SCAN, a gap as narrow as this crystal's is often half the real one, or less.", "Spin–orbit coupling takes the ground state's density of states at the Fermi level from 0.00 to 0.03 per eV per atom."]}, "run_times": {"this_property": ["r²SCAN relaxation in a fixed cell for the elastic constants, 3 runs (39 atoms, 7×7×7 k-mesh): from 21 s (2 steps) to 4.3 min (4 steps) on 16 vCPUs, summing to 8.5 min.", "r²SCAN single point for the elastic constants (39 atoms, 7×7×7 k-mesh): 44 s on 16 vCPUs (Intel Xeon).", "Together these used 2.5 vCPU-hours."]}}